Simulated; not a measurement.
{"formula": "Pr3BiO6", "space_group": "R-3", "property": "refractive index and optical absorption", "method": {"name": "r²SCAN by independent particles, moved to HSE06's gap, without excitons, local fields, phonons or spin–orbit coupling", "program": "our DFT code", "known_error": "We have no test with 4f electrons held in the core, and in our tests on 54 other crystals with direct gaps over 1.2 eV, it missed the refractive index measured below the gap by 3% on average."}, "notes": ["If p, d or f levels of Bi form a band edge, spin–orbit coupling mixes them, which can brighten a weak or forbidden transition, though not one that parity forbids, and can shrink the spread between polarisations. The 4f electrons of Pr are held in the core, so every transition from or to them is missing, and the real crystal can absorb light below these onsets.", "The onsets share the error of HSE06's gap. In our tests on 56 compounds of Tl, Pb or Bi, HSE06 without spin–orbit coupling missed the measured gap by 0.5 eV on average, and was usually too wide.", "Coordinates of k are in the reciprocal axes of the conventional cell.", "The remaining notes are on the crystal's structure and ground state.", "Pr is calculated as trivalent, with its 4f electrons held in the core, so their moment and levels are left out. Its PAW file is pslibrary's, regenerated with an added f projector that was set by agreement with VASP.", "Pr's filled 4f level can really lie above the anions' bands, and narrow the gap greatly.", "The gap in r²SCAN is usually too narrow, unless a real 4f level lies inside it.", "With spin–orbit coupling a gap in r²SCAN is usually too narrow, so it needn't be nearer the real one than the gap without.", "The ground state's values with spin–orbit coupling are our DFT code's without it, plus the changes that VASP finds in r²SCAN, since our DFT code can't add it with our PAW files that hold 4f electrons in the core."], "caution": "Some of these results are doubtful; see the notes after them.", "structure": {"cell": {"a": 10.163, "c": 11.876}, "sites": [["Pr", "18f", 0.0387, 0.2653, 0.2092], ["Bi", "3a", 0, 0, 0], ["Bi", "3b", 0, 0, 0.5], ["O", "18f", 0.0264, 0.2198, 0.4047], ["O", "18f", 0.0281, 0.187, 0.8695]], "relaxed_in": "r²SCAN", "starting_structure": "a calculated one from the Alexandria database"}, "values": {"refractive_index_at_long_wavelengths": 2.1, "electronic_permittivity": 4.41, "refractive_index_at_589_nm": 2.16, "refractive_index_at_589_nm_by_polarisation": {"across c": 2.17, "along c": 2.15}, "birefringence_at_long_wavelengths": 0.015, "birefringence_at_589_nm": 0.02, "abbe_number": 24, "onset_of_direct_absorption_at_1_per_μm_eV": 3.87, "onset_above_band_gap_eV": 0.09, "onset_of_direct_absorption_at_10_per_μm_eV": 4.36, "direct_absorption_at_589_nm_per_μm": 0, "efficiency_of_an_ideal_solar_cell_0.5_μm_thick_by_direct_absorption_percent": 0.1}, "ground_state": {"method": "r²SCAN", "program": "our DFT code", "energy_above_hull_meV_per_atom": 55, "magnetic_order_without_4f_moments": "none"}, "notes_on_the_results": {"notes": ["Every transition is moved up by 0.69 eV, which makes the least direct gap 3.85 eV, as in HSE06. The band gap in HSE06 is 3.78 eV, and without phonons nothing is absorbed between the two.", "The transition across r²SCAN's least direct gap, at a point near k = (0, 0, 0.8), is forbidden or nearly so: its Kane energy 2|p|²/m is under 0.01 eV. The first transition at that point whose mean Kane energy is 1 eV or more lies 1.75 eV higher.", "Some polarisation reaches 1 per μm at 3.86 eV, and at 4.19 eV all of them do, a spread of 0.33 eV. By axis, it is first reached at 3.86 eV across c and 4.19 eV along c. In between, the strongest absorption falls back to 0.34 per μm, at 4.11 eV.", "Up to 11 eV, the mean ε₂, smoothed by 0.1 eV, has peaks of 1.8 at 4.5 eV and 7.1 at 6.7 eV.", "Spin–orbit coupling, which is left out, narrows the least direct gap by an estimated 0.36 eV, and may move the onsets by as much.", "The remaining notes are on the crystal's structure and ground state.", "The ground state's band edges weren't searched for again with spin–orbit coupling, so its gap with that may be too wide."]}, "run_times": {"this_property": ["Our DFT code, HSE06 single point with band energies (20 atoms, 3×3×3 k-mesh, bands at 5 k-points): 98 s on 16 vCPUs (AMD EPYC).", "Our DFT code, r²SCAN single point with independent-particle optics, 2 runs (20 atoms, 54 k-points): 31 s (1 k-point for the optics, 65 empty bands) and 17 min (101 empty bands, k·p interpolation between the k-points) on 4 vCPUs (Intel Xeon).", "Together these used 97 vCPU-minutes."]}}